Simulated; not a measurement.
{"formula": "Ta4WRh", "space_group": "P4/mmm", "property": "orbital make-up of the electronic states", "method": {"name": "r²SCAN, with Löwdin's projections of the states", "program": "our DFT code", "known_error": "In our tests on 61 crystals, our DFT code and VASP agreed within 0.05 eV on a centre and 1 point on a share nine times in ten, but another choice of orbitals often changes a share by 10 to 60% of itself, and typically moves a centre by 0.1 eV, or by 0.3 for an early metal's d and 0.7 for a metal's p."}, "notes": ["Our DFT code projects the states on free atoms' orbitals, made orthogonal by Löwdin's method, and our own script averages over energy, so counts and shares are approximate.", "A shell's centre is the mean energy of the middle 80% of its filled states, over all its element's atoms, and its marks are the means around their 10% and 90% points. Its count includes its share of the bonds, so a formally empty shell has one too.", "Energies are from the Fermi level, and states are counted down to −12 eV, or −17 for Ta 5d and W 5d. A shell may have gaps between its marks, so its centre is a mean and needn't be a level. Weight in a distant band can pull a mark far out, and the centre too.", "Densities of states are of both spins, and are converged to about 5%, except beside narrow peaks and in dips. Those at the Fermi level are averaged over about 0.1 eV, so beside a steep edge they take in its tail.", "The rest of the states lies in shells that aren't named, such as most elements' outer s, or in no orbital, as between the atoms. Most metals' empty p shells aren't projected on, so their neighbours' counts and shares take in part of that weight.", "These states are calculated without spin–orbit coupling, which would split Ta 5d and W 5d."], "values": {"filled_shells": {"Ta 5d": {"electrons_per_atom": 3.9, "centre_eV": -2.45, "lower_mark_eV": -4.8, "upper_mark_eV": -0.7}, "W 5d": {"electrons_per_atom": 5.0, "centre_eV": -2.18, "lower_mark_eV": -4.2, "upper_mark_eV": -0.6}, "Rh 4d": {"electrons_per_atom": 8.2, "centre_eV": -3.68, "lower_mark_eV": -5.2, "upper_mark_eV": -1.5}}, "states_at_the_fermi_level_per_eV_per_atom": 0.6, "mean_states_per_eV_per_atom_in_ranges_from_the_fermi_level": {"−1.5 to 0 eV": 0.93, "−0.3 to 0 eV": 0.62, "0 to 0.3 eV": 0.55, "0 to 1.5 eV": 0.75}, "shares_at_the_fermi_level_percent": {"Ta 5d": 58, "Rh 4d": 13, "W 5d": 12, "the rest": 17}, "states_at_the_fermi_level_per_eV_per_atom_of_its_element": {"Ta 5d": 0.53, "W 5d": 0.42, "Rh 4d": 0.47}}, "structure": {"cell": {"a": 3.225, "c": 9.739}, "sites": [["Ta", "2g", 0, 0, 0.3384], ["Ta", "2h", 0.5, 0.5, 0.1641], ["W", "1a", 0, 0, 0], ["Rh", "1d", 0.5, 0.5, 0.5]], "relaxed_in": "r²SCAN", "starting_structure": "a calculated one from the Alexandria database"}, "ground_state": {"method": "r²SCAN", "program": "our DFT code", "energy_above_hull_meV_per_atom": 39, "magnetic_order": "none"}, "notes_on_the_results": {"notes": ["Within 1.5 eV of the Fermi level the density of states, per eV and atom and averaged over about 0.1 eV, is highest (1.37) at −1.40 eV. Within 1.5 eV of the Fermi level it is lowest (0.42) at +1.30 eV."]}, "run_times": {"this_property": ["Our DFT code, r²SCAN single point with density of states (6 atoms, 484 k-points, 2,800-point k-mesh for the density of states): 31 s on 4 vCPUs (AMD EPYC)."]}}